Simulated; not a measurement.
{"formula": "MgIn2SnO6", "space_group": "R3", "property": "second-order optical susceptibility", "method": {"name": "r²SCAN perturbation theory to third order, for the electrons at low frequency with the ions held", "program": "The DFT code, with our own scripts for the figures over directions", "known_error": "In our tests on 17 crystals with gaps over 1.5 eV in r²SCAN, a main entry was typically 15% from the one measured with infrared light and at worst 3 times it, in NaNO₂, and small entries were far rougher."}, "notes": ["The response has local fields but no excitons, and keeps r²SCAN's own gap, which is about 2.5 eV on its k-mesh, though a mesh can miss the band edges.", "d is half of χ⁽²⁾, in Voigt's notation with x along a and z along c. Symmetry, and Kleinman's at low frequency, gives the entries that aren't listed, and all change sign in the inverted crystal.", "A powder's d is Kurtz and Perry's root mean square over orientations, which ignores phase matching. The largest d is a size, without its sign.", "Miller's ratio is the powder's d over the cube of the mean linear susceptibility.", "Where a cation has a lone pair, as Pb, Bi and Sn can, r²SCAN can greatly overstate the polar distortion, as it did in PbTiO₃ and Sn₂P₂S₆.", "The values leave out spin–orbit coupling.", "The remaining notes are on the crystal's structure and ground state.", "The gap in r²SCAN is typically 20 to 30% too narrow, by our tests."], "values": {"powder_d_pm_per_V": 1.25, "largest_d_with_pump_and_harmonic_polarised_alike_pm_per_V": 1.88, "light_polarised_for_that_d": "along c", "d_pm_per_V": {"d33": -1.88, "d11": 1.24, "d22": 0.45, "d31": -0.17}, "refractive_indices_for_light_polarised": {"across c": 2.02, "along c": 1.971}, "miller_ratio_pm_per_V": 0.046}, "structure": {"cell": {"a": 5.382, "c": 14.298}, "sites": [["Mg", "3a", 0, 0, 0], ["In", "3a", 0, 0, 0.2148], ["In", "3a", 0, 0, 0.7151], ["Sn", "3a", 0, 0, 0.5041], ["O", "9b", 0.0169, 0.7134, 0.6021], ["O", "9b", 0.0214, 0.3772, 0.7702]], "relaxed_in": "r²SCAN", "starting_structure": "a calculated one from the Alexandria database"}, "ground_state": {"method": "r²SCAN", "program": "dft", "energy_above_hull_meV_per_atom": 19, "magnetic_order": "none"}, "run_times": {"this_property": ["r²SCAN DFPT Raman tensors and χ⁽²⁾ with their ground state (10 atoms, 5×5×5 k-mesh, further k-points of its own for the field's response): 53 s on 16 vCPUs (AMD EPYC)."]}}